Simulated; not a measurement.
{"formula": "Ba4LaTiNb3O15", "space_group": "P3m1", "property": "piezoelectric response", "method": {"name": "r²SCAN, from the Berry phases and stresses of strained cells, the Born charges and the vibrations at Γ, at 0 K", "program": "dft", "known_error": "In our tests of r²SCAN on three crystals like wurtzite, d₃₃ was 2 to 20% from the measured one, and a soft crystal's coefficients, or those whose electrons' and atoms' parts largely cancel, can be much further off."}, "notes": ["The remaining notes are on the crystal's structure and ground state.", "In a wide-gap oxide of Ti, V, Nb, Ta, Mo or W, the gap in r²SCAN is typically 0 to 15% below the measured edge of absorption, by our tests."], "caution": "The crystal's structure or ground state is in some doubt; see the notes after the results.", "values": {"largest_longitudinal_e_C_per_m2": null, "largest_longitudinal_d_pC_per_N": null, "largest_shear_d_pC_per_N": null, "size_of_hydrostatic_d_pC_per_N": null, "largest_longitudinal_g_mV_m_per_N": null, "largest_thickness_coupling_k2_percent": null, "largest_shear_thickness_coupling_k2_percent": null, "largest_clamped_film_e31f_C_per_m2": null, "largest_harvesting_figure_GPa": null, "e_C_per_m2": null, "d_pC_per_N": null}, "structure": {"cell": {"a": 5.74, "c": 11.68}, "sites": [["Ba", "1a", 0, 0, 0], ["Ba", "1a", 0, 0, 0.3691], ["Ba", "1b", "1/3", "2/3", 0.1486], ["Ba", "1c", "2/3", "1/3", 0.5771], ["La", "1b", "1/3", "2/3", 0.7879], ["Ti", "1a", 0, 0, 0.6806], ["Nb", "1b", "1/3", "2/3", 0.4761], ["Nb", "1c", "2/3", "1/3", 0.259], ["Nb", "1c", "2/3", "1/3", 0.8844], ["O", "3d", 0.1695, 0.8305, 0.5827], ["O", "3d", 0.4967, 0.5033, 0.9532], ["O", "3d", 0.4977, 0.5023, 0.3844], ["O", "3d", 0.8311, 0.1689, 0.1858], ["O", "3d", 0.8359, 0.1641, 0.7691]], "relaxed_in": "r²SCAN", "starting_structure": "a calculated one from the Materials Project"}, "ground_state": {"method": "r²SCAN", "program": "dft", "energy_above_hull_meV_per_atom": 15, "magnetic_order": "none"}, "notes_on_the_results": {"notes": ["No reliable coefficients were found. A vibration at Γ is imaginary, at 97i cm⁻¹, so in r²SCAN the crystal would distort, unless zero-point motion or heat holds it. The response to a strain is given only at a minimum. That vibration's kinetic energy is 100% O. Moving the atoms along the vibration at 97i cm⁻¹ would lower the space group to P3.", "The remaining notes are on the crystal's structure and ground state.", "Learned potentials relaxed some other structures of this formula and put them higher, and DFT didn't calculate them, so one may still be lower."]}, "run_times": {"this_property": ["r²SCAN DFPT Γ-point phonons, permittivity and Born charges with their ground state (24 atoms, 36 k-points, further k-points of its own for the field's response): 1.8 min on 16 vCPUs (Intel Xeon)."]}}